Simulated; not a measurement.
{"material": "NiSb3", "space_group": "Im-3 (204)", "method": "Plane-wave PAW DFT in our DFT code, on a perfect, fully ordered crystal, which may really be disordered, or stable only at another pressure or temperature. The main method, r²SCAN, relaxed it at 0 K within its space group, and searched its primitive cell for a lower electronic or magnetic state. Its Fermi surface is in r²SCAN, PBEsol, LAK (the meta-GGA of Lebeda, Aschebrock and Kümmel), HSE06 and r²SCAN with spin–orbit coupling, all from that structure and any moments, with no further search. Spin–orbit coupling is left out unless it's named. The interpolated bands were cut into sheets at a row of energies, for a thermal mean at 295 K, and Chambers's formula was summed over the electrons' semiclassical orbits on them, without magnetic breakdown. Except in any section on phonons, the scattering isn't calculated. Every state is assumed to have either the same mean free path λ or the same relaxation time, whose size then cancels from the weak-field Hall coefficient. In r²SCAN, PBEsol, LAK, HSE06 and r²SCAN with spin–orbit coupling the sheets are the program's coarser ones, since the run with the usual ones failed. The Hall tensors for assumed scattering in r²SCAN, PBEsol, LAK, HSE06 and r²SCAN with spin–orbit coupling, at 295 K, and any bands' parts of them, come instead from further runs, in which our own code summed the weak-field limit of Chambers's formula over the sheets' triangles, with no orbits. Those sheets were cut at the usual accuracy, though in r²SCAN, PBEsol, LAK, HSE06 and r²SCAN with spin–orbit coupling without the program's optional refinement.", "definitions": "The Hall tensor R is that of E = (R B) × J, and is negative for electrons. Its mean is a third of its trace. The Hall density is 1/|eR|, from that mean, and counts the carriers only for a single round pocket. ρλ is the resistivity times an equal path, and its mean is that of the mean conductivity. The Hall mobility is the size of the mean R over the mean resistivity, so in an anisotropic metal it mixes directions. It's left out where the anisotropy is extreme, or puts it above the mobility for every choice of axes. The ballistic conductance is per area of the named plane. x lies along a, y in the plane of a and b, and z at right angles to both.", "tests": "Our tests, as shares of a Hall tensor's largest component (or of 0.5e-10 m³/C, if that is more), for assumed scattering: in the main method, finer meshes and sheets moved about 4,000 metals' tensors at 0 K by a median 0.3%, about one in 100 by over 10%, and the worst by 56%. Our own sum over the triangles stands in for the orbits where the usual sheets failed, where ρλ differs over tenfold between directions, or where the tensors at 0 and 295 K lie very far apart. In PBEsol, VASP with BoltzTraP2 repeated 131 cells of up to 8 atoms within a median 2.5% for equal paths and 5% for equal times, though a tenth were over about 20% off, and the worst 73%. The finer settings moved the mean transverse magnetoresistance at 100 T nm by a median 0.3% of itself and up to 20%, where it's over 0.001%. HSE06's k-mesh is twice as coarse as the others', and neither it nor the phonons' meshes were tested.", "lab_check": "Our Hall coefficients missed their lab check, which was fixed beforehand for equal paths. In 15 nonmagnetic compounds at room temperature, two of them silicides and none an aluminide, the main method's differed from the measured ones by a median 59%, with one sign wrong, and 5 of 14 elements' signs were wrong too. For equal times the compounds' differed by 57%, with no sign wrong. With the phonons' own scattering they differed by 39%, with no sign wrong, in the 14 that gave a value. Most of the measurements are of films or were read off figures, and three doubtful ones were left out. Other studies of three of our worst misses, which we looked for only afterwards, differ from those used by up to tenfold and lie nearer to ours, so these figures may overstate our errors up to twofold.", "series": ["The Ni–Sb system: Hall coefficients"], "doubts": ["Some of these results are doubtful; see the notes after them."], "with_the_phonons'_scattering": "Its phonons weren't calculated, so its stability is unchecked too.", "Hall_coefficient_at_295_K_for_assumed_scattering_1e-10_m3_C": {"r²SCAN": {"equal_mean_free_paths": -7.52, "equal_relaxation_times": -3.77}, "PBEsol": {"equal_mean_free_paths": -7.22, "equal_relaxation_times": -3.09}, "LAK": {"equal_mean_free_paths": -7.42, "equal_relaxation_times": -3.8}, "HSE06": {"equal_mean_free_paths": -7.66, "equal_relaxation_times": -4.01}, "r²SCAN with spin–orbit coupling": {"equal_mean_free_paths": -7.68, "equal_relaxation_times": -4.02}}, "its_mean_for_equal_paths": {"sign": "All 5 methods with a value have it negative, though they share that assumption.", "range_across_methods_1e-10_m3_C": 0.46, "as_percent_of_their_mean_size": 6.1}, "from_that_mean": {"r²SCAN": {"sign": "as of electrons", "Hall_density_1e22_per_cm3": 0.83, "Hall_density_per_atom": 0.201, "Hall_mobility_for_each_nm_of_path_cm2_V_s": 4.37}, "PBEsol": {"sign": "as of electrons", "Hall_density_1e22_per_cm3": 0.864, "Hall_density_per_atom": 0.209, "Hall_mobility_for_each_nm_of_path_cm2_V_s": 4.18}, "LAK": {"sign": "as of electrons", "Hall_density_1e22_per_cm3": 0.842, "Hall_density_per_atom": 0.204, "Hall_mobility_for_each_nm_of_path_cm2_V_s": 4.35}, "HSE06": {"sign": "as of electrons", "Hall_density_1e22_per_cm3": 0.815, "Hall_density_per_atom": 0.197, "Hall_mobility_for_each_nm_of_path_cm2_V_s": 4.43}, "r²SCAN with spin–orbit coupling": {"sign": "as of electrons", "Hall_density_1e22_per_cm3": 0.813, "Hall_density_per_atom": 0.197, "Hall_mobility_for_each_nm_of_path_cm2_V_s": 4.28}}, "by_band_in_r²SCAN_for_equal_paths": {"about": "The bands near the Fermi level, upwards in energy, but for those with next to no part. Two that a screw axis sticks together on a face of the zone count as one.", "bands": [{"percent_of_the_conductivity": 4.8, "part_of_the_mean_Hall_coefficient_1e-10_m3_C": 1.05}, {"percent_of_the_conductivity": 43.5, "part_of_the_mean_Hall_coefficient_1e-10_m3_C": -2.1}, {"percent_of_the_conductivity": 24.4, "part_of_the_mean_Hall_coefficient_1e-10_m3_C": -2.69}, {"percent_of_the_conductivity": 15.7, "part_of_the_mean_Hall_coefficient_1e-10_m3_C": -1.89}, {"percent_of_the_conductivity": 8.9, "part_of_the_mean_Hall_coefficient_1e-10_m3_C": -1.37}, {"percent_of_the_conductivity": 2.7, "part_of_the_mean_Hall_coefficient_1e-10_m3_C": -0.526}]}, "magnetoresistance": {"about": "The rise of the resistivity in a field, in % and to no finer than 0.001, for equal paths. It depends only on the field times the path. A mean is over fields and currents along x, y and z. These values have no lab check.", "transverse_mean": {"r²SCAN": {"100 T nm": 3.7, "1000 T nm": 49.0}, "PBEsol": {"100 T nm": 4.2, "1000 T nm": 52.0}, "LAK": {"100 T nm": 3.5, "1000 T nm": 49.0}, "HSE06": {"100 T nm": 3.5, "1000 T nm": 47.0}, "r²SCAN with spin–orbit coupling": {"100 T nm": 2.9, "1000 T nm": 44.0}}, "longitudinal_mean": {"r²SCAN": {"100 T nm": 1.4, "1000 T nm": 16.0}, "PBEsol": {"100 T nm": 1.5, "1000 T nm": 17.0}, "LAK": {"100 T nm": 1.5, "1000 T nm": 17.0}, "HSE06": {"100 T nm": 1.4, "1000 T nm": 16.0}, "r²SCAN with spin–orbit coupling": {"100 T nm": 1.1, "1000 T nm": 14.0}}}, "Fermi_surface": {"r²SCAN": {"rho_lambda_1e-16_ohm_m2": 17.2, "mean_speed_1e5_m_s": 5.17, "ballistic_conductance_1e15_S_m2": {"(001)": 0.41, "(110)": 0.44, "(111)": 0.45}}, "PBEsol": {"rho_lambda_1e-16_ohm_m2": 17.3, "mean_speed_1e5_m_s": 4.95, "ballistic_conductance_1e15_S_m2": {"(001)": 0.406, "(110)": 0.439, "(111)": 0.45}}, "LAK": {"rho_lambda_1e-16_ohm_m2": 17.1, "mean_speed_1e5_m_s": 5.15, "ballistic_conductance_1e15_S_m2": {"(001)": 0.417, "(110)": 0.445, "(111)": 0.453}}, "HSE06": {"rho_lambda_1e-16_ohm_m2": 17.3, "mean_speed_1e5_m_s": 6.17, "ballistic_conductance_1e15_S_m2": {"(001)": 0.41, "(110)": 0.439, "(111)": 0.447}}, "r²SCAN with spin–orbit coupling": {"rho_lambda_1e-16_ohm_m2": 17.9, "mean_speed_1e5_m_s": 4.77, "ballistic_conductance_1e15_S_m2": {"(001)": 0.396, "(110)": 0.423, "(111)": 0.431}}}, "at_0_K": {"Hall_coefficient_1e-10_m3_C": {"r²SCAN": {"equal_mean_free_paths": -8.02, "equal_relaxation_times": -4.09}}, "largest_change_of_a_component_with_finer_meshes_and_sheets_in_r²SCAN": {"equal_mean_free_paths": {"1e-10_m3_C": 0.013, "percent_of_the_largest_component": 0.2}, "equal_relaxation_times": {"1e-10_m3_C": 0.01, "percent_of_the_largest_component": 0.2}}}, "copper_calculated_likewise": {"Hall_coefficient_at_295_K_1e-10_m3_C": {"with_the_phonons'_scattering": {"r²SCAN": -0.399, "PBEsol": -0.389, "RPBE": -0.477}, "equal_mean_free_paths": {"r²SCAN": -0.357, "PBEsol": -0.358, "LAK": -0.35, "HSE06": -0.375}, "equal_relaxation_times": {"r²SCAN": -0.452, "PBEsol": -0.453, "LAK": -0.444, "HSE06": -0.472}}, "transverse_magnetoresistance_at_100_T_nm_percent": {"r²SCAN": 0.027, "PBEsol": 0.027, "LAK": 0.027, "HSE06": 0.028}}, "structure_in_r²SCAN": {"conventional_cell": {"lengths_A": [9.1868, 9.1868, 9.1868], "angles_deg": [90.0, 90.0, 90.0]}, "primitive_vectors_A": [[-4.5934, 4.5934, 4.5934], [4.5934, -4.5934, 4.5934], [4.5934, 4.5934, -4.5934]], "fractional_sites": [["Ni", 0.5, 0.5, 0.5], ["Ni", 0.0, 0.0, 0.5], ["Ni", 0.0, 0.5, 0.0], ["Ni", 0.5, 0.0, 0.0], ["Sb", 0.4961, 0.3376, 0.1585], ["Sb", 0.1791, 0.3376, 0.8415], ["Sb", 0.8209, 0.6624, 0.1585], ["Sb", 0.5039, 0.6624, 0.8415], ["Sb", 0.1585, 0.4961, 0.3376], ["Sb", 0.8415, 0.1791, 0.3376], ["Sb", 0.1585, 0.8209, 0.6624], ["Sb", 0.8415, 0.5039, 0.6624], ["Sb", 0.3376, 0.1585, 0.4961], ["Sb", 0.3376, 0.8415, 0.1791], ["Sb", 0.6624, 0.1585, 0.8209], ["Sb", 0.6624, 0.8415, 0.5039]]}, "notes_on_the_results": {"doubts": ["In HSE06 the program warned of a possible lower state, with a gap or unpaired spins, though true metals can get that warning too. None was searched for."]}, "run_times": ["r²SCAN relaxation of the crystal, with a search for lower electronic states, in our DFT code (16 atoms): 113 s on 32 vCPUs (Intel Xeon).", "r²SCAN Fermi sheets at 295 K, with their orbits in a magnetic field, in our DFT code, in which at least one calculation stopped for want of memory: 235 s on 16 vCPUs (Intel Xeon).", "r²SCAN Fermi sheets at 295 K, with their orbits in a magnetic field, in our DFT code (16 atoms): 176 s on 16 vCPUs (Intel Xeon).", "r²SCAN Fermi sheets at 0 K, with their orbits in a magnetic field, in our DFT code, 2 runs (16 atoms): 47 to 357 s each on 16 vCPUs (AMD EPYC, Intel Xeon).", "PBEsol Fermi sheets at 295 K, with their orbits in a magnetic field, in our DFT code, in which at least one calculation stopped for want of memory: 84 s on 16 vCPUs (AMD EPYC).", "PBEsol Fermi sheets at 295 K, with their orbits in a magnetic field, in our DFT code (16 atoms): 100 s on 16 vCPUs (AMD EPYC).", "LAK Fermi sheets at 295 K, with their orbits in a magnetic field, in our DFT code, in which at least one calculation stopped for want of memory: 121 s on 16 vCPUs (Intel Xeon).", "LAK Fermi sheets at 295 K, with their orbits in a magnetic field, in our DFT code (16 atoms): 58 s on 16 vCPUs (AMD EPYC).", "HSE06 Fermi sheets at 295 K, with their orbits in a magnetic field, in our DFT code, in which at least one calculation stopped for want of memory: 202 s on 16 vCPUs (Intel Xeon).", "HSE06 Fermi sheets at 295 K, with their orbits in a magnetic field, in our DFT code (16 atoms): 69 s on 16 vCPUs (AMD EPYC).", "r²SCAN with spin–orbit coupling Fermi sheets at 295 K, with their orbits in a magnetic field, in our DFT code, in which at least one calculation stopped for want of memory: 421 s on 16 vCPUs (Intel Xeon).", "r²SCAN with spin–orbit coupling Fermi sheets at 295 K, with their orbits in a magnetic field, in our DFT code (16 atoms): 131 s on 16 vCPUs (Intel Xeon).", "r²SCAN Fermi sheets at 295 K, for the sum over their triangles, in our DFT code (16 atoms): 52 s on 16 vCPUs (AMD EPYC).", "PBEsol Fermi sheets at 295 K, for the sum over their triangles, in our DFT code (16 atoms): 55 s on 16 vCPUs (AMD EPYC).", "LAK Fermi sheets at 295 K, for the sum over their triangles, in our DFT code (16 atoms): 95 s on 16 vCPUs (Intel Xeon).", "HSE06 Fermi sheets at 295 K, for the sum over their triangles, in our DFT code (16 atoms): 258 s on 16 vCPUs (Intel Xeon).", "r²SCAN with spin–orbit coupling Fermi sheets at 295 K, for the sum over their triangles, in our DFT code (16 atoms): 134 s on 16 vCPUs (AMD EPYC)."]}